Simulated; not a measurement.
{"formula": "Cu3(AsO4)2", "space_group": "P-1", "property": "surface energy and band edges", "of": {"face": "(0 0 1)", "termination": "2 O, with Cu at 0.20 Å beneath it as cut"}, "method": {"name": "r²SCAN on a slab, with HSE06 for the band edges that are marked so", "program": "dft", "known_error": "Magnets with a gap are untested, and on ten faces of other crystals ionisation energies were on average 0.8 eV too low in r²SCAN and 0.4 eV off in HSE06, and up to 1.7 and 1.1 too low."}, "notes": ["The slab was started in the crystal's magnetic order, and no other was tried at the face.", "The band edges are the crystal's own, and leave out the face's states in the gap.", "The moments are sizes, for each element's outermost atoms, however deep those lie. Each is within a sphere whose radius is about 0.4 of its atom's shortest bond, so a change in that bond at the face changes the value by that alone.", "The cut breaks 7.8 Cu–O (1.95 Å) bonds per nm², for the two new faces together.", "The slab's atoms weren't shaken in DFT, so any distortion that orders the orbitals at the face may have been missed. In our tests with a U on six faces whose ions have a choice of orbitals, shaking lowered two surface energies, by 12 and 23%.", "The slab is bare and stoichiometric. A learned potential (PET-OMat) chose its cut and starting positions, from which r²SCAN relaxed it, with its middle held. A reconstruction may have been missed.", "The remaining notes are on the crystal's structure and ground state.", "r²SCAN can choose the wrong magnetic order, or give one to a crystal that really has none."], "caution": "The crystal's structure or ground state is in some doubt; see the notes after the results.", "values": {"surface_energy_J_per_m2": 0.57, "ionisation_energy_eV": 6.99, "electron_affinity_eV": 5.56, "ionisation_energy_hse06_eV": 8.22, "electron_affinity_hse06_eV": 4.25, "gap_at_face_eV": 1.12, "empty_surface_states_below_conduction_bottom_eV": 0.31, "tensile_surface_stress_averaged_over_directions_N_per_m": 1.0, "outer_atoms_move_out_from_slab_middle_A": {"O": {"least": 0.01, "greatest": 0.15}}, "moment_within_spheres_of_topmost_atoms_μB": {"Cu": 0.63}, "their_moment_within_spheres_in_the_crystal_μB": {"Cu": 0.69}}, "structure": {"cell": {"a": 5.038, "b": 5.499, "c": 6.344, "alpha": 71.34, "beta": 86.68, "gamma": 68.29}, "sites": [["Cu", "1a", 0, 0, 0], ["Cu", "2i", 0.2623, 0.1997, 0.3288], ["As", "2i", 0.3616, 0.346, 0.7825], ["O", "2i", 0.1426, 0.6635, 0.6392], ["O", "2i", 0.2157, 0.2127, 0.0236], ["O", "2i", 0.315, 0.6551, 0.1607], ["O", "2i", 0.3789, 0.1232, 0.6379]], "relaxed_in": "r²SCAN", "starting_structure": "a calculated one from the Materials Project", "slab": {"atoms": 78, "thickness_A": 18.0, "surface_cell": {"a": 5.93, "b": 8.72, "gamma": 95.4}}}, "ground_state": {"method": "r²SCAN", "program": "dft", "energy_above_hull_meV_per_atom": 0, "magnetic_order": "antiferromagnetic"}, "notes_on_the_results": {"notes": ["The remaining notes are on the crystal's structure and ground state.", "Without a U, the gap in r²SCAN of a compound with moments on an open d shell can be several times too narrow."]}, "run_times": {"this_property": ["The learned potential PET-OMat, first guess at the structure, which DFT may not use (26 atoms): 8 s on 4 vCPUs (Intel Xeon).", "The learned potential PET-OMat, screening and relaxations of candidate slabs, 4 runs: from 2.0 min (at most 96 atoms, 1 face) to 5.2 min (at most 96 atoms, 9 faces) on 16 vCPUs, summing to 15 min.", "r²SCAN relaxation in a fixed cell, 6 runs (spin-polarised, cell with vacuum): from 34 s (52 atoms, 6 k-points, 5 steps) to 12 min (130 atoms, 12 k-points, 8 steps) on 16 vCPUs (AMD EPYC), summing to 22 min.", "r²SCAN single point, 14 runs (spin-polarised): from 13 s (26 atoms, 60 k-points) to 7.5 min (130 atoms, 15 k-points, cell with vacuum) on 16 vCPUs (AMD EPYC), summing to 24 min.", "r²SCAN single point with band energies, 4 runs (spin-polarised): from 10 s (26 atoms, 24 k-points, bands at 1 k-point) to 12 min (130 atoms, 15 k-points, bands at 17 k-points, cell with vacuum) on 16 vCPUs (AMD EPYC), summing to 22 min.", "HSE06 single point with band energies (26 atoms, 24 k-points, bands at 2 k-points, spin-polarised): 71 s on 16 vCPUs (AMD EPYC).", "HSE06 single point (52 atoms, 6 k-points, spin-polarised, cell with vacuum): 56 min on 16 vCPUs (AMD EPYC).", "HSE06 single point, 2 runs (78 atoms, 6 k-points, spin-polarised, cell with vacuum): 1.7 h each on 32 vCPUs (AMD EPYC).", "Together these used 145 vCPU-hours.", "These runs were for 4 cuts of its faces together."]}}